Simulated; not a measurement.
{"formula": "V6AuSn", "space_group": "Amm2", "property": "magnetic ground state among collinear orders", "method": {"name": "r²SCAN", "program": "dft", "known_error": "On metals of V to Ni other than oxides and halides in our tests, it told rightly whether a magnet has a net moment or is an antiferromagnet in 82 of 96, made strong magnets' net moments 14% too large on average, and gave moments to 13 of 22 that have no magnetic order. Its competing phases and elements may have used any of our builds. Put on one zero, their energies agreed within 0.13 meV per atom in nine of ten, but about one magnetic run in fifty ended in another state."}, "notes": ["The moments are spins alone, and a site's is that within a sphere whose radius is about 0.4 of its atom's shortest bond.", "A label such as V3 counts that element's sites, in the structure's order.", "The values with spin–orbit coupling rest on a further run, with no atom moved and the spins started along c. All the others leave it out.", "Plain r²SCAN's moments in the antiferromagnetic metals that we tested were about right where the measured ones are large, but 1 to 2 μB too high where those are about 2 μB or less. Plain r²SCAN also gives moments, small or large, to many metals that have no magnetic order.", "r²SCAN's large moments on V made several metals' volumes over 5% too large in our tests."], "caution": "Some of these results are doubtful; see the notes after them.", "structure": {"cell": {"a": 4.425, "b": 5.919, "c": 9.284}, "sites": [["V", "2a", 0, 0, 0], ["V", "2b", 0.5, 0, 0.2587], ["V", "4d", 0, 0.2391, 0.2244], ["V", "4e", 0.5, 0.2427, 0.0358], ["Au", "2a", 0, 0, 0.4716], ["Sn", "2b", 0.5, 0, 0.7869]], "relaxed_in": "r²SCAN", "starting_structure": "a calculated one from the Alexandria database"}, "values": {"magnetic_order": "antiferromagnetic", "kind_of_order_is_decided_in_this_method": true, "net_moment_μB_per_formula_unit": 0.0, "site_moments_μB": {"V3": [1.51, -1.51], "V4": [1.47, -1.47]}, "with_spin_orbit": {"sizes_of_spin_moments_μB": {"V": {"from": 0.0, "to": 1.51}}}, "without_it_on_the_same_k_points": {"sizes_of_spin_moments_μB": {"V": {"from": 0.0, "to": 1.51}}}, "list_of_orders": [{"order": "spins opposed in none of the V–V pairs at 2.51 Å, none at 2.61 Å, all at 2.67 Å, all at 3.00 Å, half at 3.03 Å, half at 3.04 Å and half at 3.90 Å (0.9 to 1.7 μB on V)", "energy_meV_per_magnetic_atom": -22}, {"order": "spins opposed in 1/4 of the V–V pairs at 2.51 Å, 1/4 at 2.61 Å, 3/4 at 2.67 Å, 3/4 at 3.00 Å, half at 3.03 Å, 3/4 at 3.04 Å and half at 3.90 Å (0.8 to 1.7 μB on V)", "energy_meV_per_magnetic_atom": -13.7}, {"order": "spins opposed in none of the V–V pairs at 2.51 Å, none at 2.61 Å, all at 2.67 Å, none at 3.00 Å, all at 3.03 Å, all at 3.04 Å and none at 3.90 Å", "energy_meV_per_magnetic_atom": 0}, {"order": "spins opposed in none of the V–V pairs at 2.51 Å, all at 2.61 Å, none at 2.67 Å, none at 3.00 Å, none at 3.03 Å, none at 3.04 Å and all at 3.90 Å", "energy_meV_per_magnetic_atom": 57}]}, "ground_state": {"method": "r²SCAN", "program": "dft", "energy_above_hull_meV_per_atom": 45}, "notes_on_the_results": {"notes": ["By their coarse meshes of k-points, the list's energies can be several meV off.", "The crystal's relaxation moved far from the starting structure.", "Spins are opposed in all of the V3–V4 pairs at 2.82 Å and in all of the V3–V3 pairs at 2.83 Å. The spins form alternating (110) layers, 1.8 Å apart.", "This is the lowest state found from 48 collinear starts. The list's distances and energies, per magnetic atom, are from rougher runs with fewer k-points, on one structure from earlier in the search, far from the final one. The order that ends lowest has all at 2.67 Å, all at 3.03 Å, all at 3.04 Å and half at 3.90 Å opposed. With the two compared states relaxed and with the full k-points, this state lies 72 meV per magnetic atom below the state that parallel spins led to. Some spins of a parallel start turned over by themselves, so there is no relaxed parallel state to compare with. The atoms that count as magnetic here are 2/3 of the V.", "This order ends lower than any in the list, after a relaxation that strains the crystal by up to 4.5% and shifts atoms by up to 0.20 Å."]}}